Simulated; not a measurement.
{"formula": "Ba3(BO3)As", "space_group": "P6_3/mmc", "property": "point defect", "of": {"defect": "As vacancy"}, "method": {"name": "HSE06 supercell at one k-point, with the atoms held where r²SCAN left them after a search in PBEsol, and corrected for its size", "program": "VASP 6.6.1, with our DFT code for the band gap and the permittivities, and pydefect 0.10.1 for the correction", "known_error": "Seven anion vacancies' levels were 0.5 eV from measured ones on average."}, "notes": ["Charges from +3 to +1 were calculated, in a supercell of 48 atoms whose images lie 9.6 Å apart. There, at one mean-value k-point, away from Γ, VASP relaxed five defect structures with PBEsol, and then, with r²SCAN, the best at each charge that the defect held. A relaxation stops, often at its first step in the second functional, once it is predicted to gain under 4 meV more in the first or 8 meV in the second, and that gain is counted. One that runs out of steps may have up to 50 meV left. The size correction (after Kumagai and Oba) uses a static permittivity of 13.6 to 15.2 by axis.", "A shallow level's depth isn't the hybrid's own, since the model takes its mass and permittivity from the study in r²SCAN.", "The remaining notes are on the crystal's structure and ground state.", "The gap in r²SCAN is typically 20 to 30% too narrow, by our tests."], "caution": "Some of these results are doubtful; see the notes after them.", "values": {"host_band_gap_eV": 2.29, "stable_charges": [2, 1, 0], "further_charges_may_be_stable": true, "transition_levels": [{"charges": "+2/+1", "above_valence_band_eV": 0.8, "below_conduction_band_eV": 1.5}, {"charges": "+1/0", "above_valence_band_eV": 2.23, "below_conduction_band_eV": 0.06, "kind": "shallow donor"}]}, "structure": {"cell": {"a": 5.534, "c": 13.914}, "sites": [["Ba", "2b", 0, 0, 0.25], ["Ba", "4f", "1/3", "2/3", 0.6021], ["B", "2c", "1/3", "2/3", 0.25], ["As", "2a", 0, 0, 0], ["O", "6h", 0.4782, 0.9564, 0.25]], "relaxed_in": "r²SCAN", "starting_structure": "a measured one from the Crystallography Open Database"}, "ground_state": {"method": "r²SCAN", "program": "our DFT code", "energy_above_hull_meV_per_atom": 0, "magnetic_order": "none"}, "notes_on_the_results": {"notes": ["VASP then ran HSE06 on three of the defect's structures and on the perfect cell, with the atoms held. Those are the states that were stable in r²SCAN or might become so, and the hybrid hasn't tested any other charge. The valence-band top is the perfect cell's highest level, moved by r²SCAN's step from its k-point to the true top, and the gap of 2.3 eV is HSE06's by our DFT code.", "As the Fermi level rises through the gap, the defect's charge goes from +2 to +1, then 0. (+2/+1) lies 0.80 eV above the valence-band top and 1.50 eV below the conduction-band bottom. (+1/0) is shallow: no supercell had that charge, and a hydrogen-like model with a calculated band mass of 0.94 free-electron masses binds it by roughly 0.064 eV. No negative state was found to be stable in the gap.", "Counting from the valence-band top, the study from r²SCAN's energies, in the same gap, has (+2/+1) at 0.85 eV; (+1/0) shallow, about 0.064 eV from the conduction-band bottom by a hydrogen-like model.", "At a charge of +2, with one unpaired electron, its 8 nearest Ba (at first 3.49 Å away) move about 0.15 Å outwards. At a charge of +1, its 8 nearest Ba (at first 3.49 Å away) move about 0.1 Å outwards.", "No run was made at a charge of 0, so a deeper state there isn't ruled out. No run was made at a negative charge, since the search stops where PBEsol shows no level of the defect's own for more electrons, so such a state isn't ruled out."]}, "run_times": {"this_property": ["Our DFT code, r²SCAN single point (16 atoms, 32 k-points): 8 s on 4 vCPUs (AMD EPYC).", "Our DFT code, HSE06 single point with band energies (16 atoms, 32 k-points, bands at 1 k-point): 52 s on 16 vCPUs (AMD EPYC).", "Our DFT code, r²SCAN single point with band energies (16 atoms, 81 k-points, bands at 4 k-points): 14 s on 4 vCPUs (AMD EPYC).", "Our DFT code, r²SCAN DFPT Γ-point phonons, permittivity and Born charges with their ground state (16 atoms, 50 k-points, further k-points of its own for the field's response): 59 s on 16 vCPUs (AMD EPYC).", "pydefect, finite-size charge corrections, 11 runs: 2 to 3 s each on 4 vCPUs, summing to 23 s.", "Its runs, timed or not, include those on the perfect crystal, and the semilocal search for the defect's structures."]}}